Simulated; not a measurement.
{"formula": "Al2SnO(BO3)2", "space_group": "R32", "property": "electronic permittivity and Born charges", "method": {"name": "HSE06 perturbation theory, with the ions held, on the structure from r²SCAN", "program": "dft", "known_error": "In our tests of HSE06 on 19 crystals without moments, the electronic permittivity was typically 2% from the measured one, and at worst 35% too low."}, "notes": ["The indices and the reflectance, at normal incidence, hold well below the gap and above the vibrations, and the polarisability is by Clausius and Mossotti's relation. A single permittivity is a mean over directions, and the single index and the reflectance follow from the mean electronic permittivity. The principal indices are listed lowest first, and the birefringence is their spread.", "Tensors have x along a and y in the plane of a and b, and a Born tensor is that of the atom at its site's listed position, with a row for each direction of the field. An element's sites are numbered in the structure's order.", "The structure's stability wasn't tested in HSE06.", "The values leave out spin–orbit coupling.", "The remaining notes are on the crystal's structure and ground state.", "The gap in r²SCAN is typically 20 to 30% too narrow, by our tests."], "values": {"electronic_permittivity": 2.79, "refractive_index": 1.67, "principal_refractive_indices": [1.587, 1.712, 1.712], "birefringence": 0.126, "reflectance_below_the_gap": 0.063, "electronic_polarisability_Å3_per_formula_unit": 14.9, "electronic_permittivity_tensor": [[2.93, 0, 0], [0, 2.93, 0], [0, 0, 2.52]], "born_charges_e": [{"site": "Al", "mean": 2.85, "tensor": [[2.68, 0.04, 0], [-0.04, 2.68, 0], [0, 0, 3.21]]}, {"site": "Sn", "mean": 3.13, "tensor": [[3.23, 0, 0], [0, 3.23, 0], [0, 0, 2.92]]}, {"site": "B", "mean": 2.14, "tensor": [[2.95, 0.27, 0], [-0.27, 2.95, 0], [0, 0, 0.52]]}, {"site": "O1", "mean": -1.85, "tensor": [[-1.21, 0, 0], [0, -1.21, 0], [0, 0, -3.11]]}, {"site": "O2", "mean": -1.88, "tensor": [[-2.6, -0.15, 0.26], [-0.01, -1.82, -0.56], [0.04, -0.48, -1.21]]}]}, "structure": {"cell": {"a": 4.888, "c": 24.153}, "sites": [["Al", "6c", 0, 0, 0.4305], ["Sn", "3a", 0, 0, 0], ["B", "6c", 0, 0, 0.2648], ["O", "3b", 0, 0, 0.5], ["O", "18f", 0.0306, 0.6147, 0.9335]], "relaxed_in": "r²SCAN", "starting_structure": "a calculated one from the Open Quantum Materials Database"}, "ground_state": {"method": "r²SCAN", "program": "dft", "energy_above_hull_meV_per_atom": 118, "magnetic_order": "none"}, "run_times": {"this_property": ["HSE06 single point (12 atoms, 25 k-points): 8 s on 16 vCPUs (Intel Xeon).", "HSE06 DFPT permittivity and Born charges with their ground state (12 atoms, 25 k-points, further k-points of its own for the field's response): 33 s on 16 vCPUs (Intel Xeon).", "Together these used 11 vCPU-minutes."]}}